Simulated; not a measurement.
{"formula": "Pb2(VO)3(SeO3)5", "space_group": "Pnma", "property": "relaxed structure and ground state", "method": {"name": "PBEsol", "program": "dft", "in_general": "The crystal is relaxed with density functional theory in a plane-wave PAW code, using PBEsol, a GGA functional, with spin. DFT starts from a learned potential's guess (PET-MAD or PET-OMat) where that lies near the starting structure, and from the starting structure too where the guess goes far. A few collinear magnetic orders are tried wherever a moment survives, and the relaxation keeps the starting symmetry unless such an order lowers it. All this is at 0 K, for perfectly ordered crystals, without zero-point energy, spin–orbit coupling, a Hubbard U or long-range dispersion forces.", "caveats": ["Spin–orbit coupling, which is left out, may narrow or close this gap. In our tests on 186 insulators with lead, pooled over methods from PBE and r²SCAN to hybrids and G₀W₀, it took 0.3 eV off the gap in the median, and up to 1.4."]}, "structure": {"cell": {"a": 16.751, "b": 10.695, "c": 9.026}, "sites": [["Pb", "4c", 0.1914, 0.25, 0.1133], ["Pb", "4c", 0.2796, 0.25, 0.6366], ["V", "4c", 0.476, 0.25, 0.5185], ["V", "8d", 0.1567, 0.5056, 0.463], ["Se", "4c", 0.0577, 0.25, 0.5965], ["Se", "8d", 0.0458, 0.0176, 0.1777], ["Se", "8d", 0.1846, 0.52, 0.818], ["O", "4c", 0.037, 0.25, 0.7767], ["O", "4c", 0.4327, 0.25, 0.3588], ["O", "8d", 0.0568, 0.1145, 0.0238], ["O", "8d", 0.0815, 0.5981, 0.4471], ["O", "8d", 0.0928, 0.6149, 0.1105], ["O", "8d", 0.1216, 0.0878, 0.2766], ["O", "8d", 0.1282, 0.1275, 0.5991], ["O", "8d", 0.2129, 0.5677, 0.6403], ["O", "8d", 0.243, 0.6232, 0.912], ["O", "8d", 0.2486, 0.6022, 0.3562]], "relaxed_in": "PBEsol", "starting_structure": "a measured one from the Crystallography Open Database", "before_relaxation": {"space_group": "Pnma", "cell": {"a": 17.013, "b": 10.71, "c": 9.059}, "sites": [["Pb", "4c", 0.1918, 0.25, 0.1327], ["Pb", "4c", 0.2823, 0.25, 0.644], ["V", "4c", 0.4787, 0.25, 0.5202], ["V", "8d", 0.1573, 0.5075, 0.4729], ["Se", "4c", 0.0622, 0.25, 0.6052], ["Se", "8d", 0.0455, 0.0188, 0.1835], ["Se", "8d", 0.1869, 0.519, 0.8268], ["O", "4c", 0.0421, 0.25, 0.7823], ["O", "4c", 0.4294, 0.25, 0.3704], ["O", "8d", 0.058, 0.1164, 0.0352], ["O", "8d", 0.0869, 0.605, 0.4687], ["O", "8d", 0.0887, 0.6137, 0.1181], ["O", "8d", 0.1191, 0.0821, 0.2867], ["O", "8d", 0.1292, 0.1309, 0.6037], ["O", "8d", 0.2156, 0.5633, 0.6531], ["O", "8d", 0.2422, 0.6227, 0.9207], ["O", "8d", 0.2488, 0.6019, 0.3646]]}}, "values": {"volume_Å3_per_atom": 14.44, "density_g_per_cm3": 5.13, "formation_energy_eV_per_atom": -1.402, "band_gap_eV": 1.02, "least_direct_gap_eV": 1.02, "magnetic_order": "antiferromagnetic", "net_spin_moment_μB_per_formula_unit": 0.0, "largest_atomic_spin_moment_μB": 0.63}, "measured": ["The calculation began from the structure of COD 4315914 (Li et al., Inorganic Chemistry, 2010, doi:10.1021/ic100462r)."], "notes_on_the_results": {"notes": ["Relaxed Pb₂(VO)₃(SeO₃)₅: space group Pnma, 112 atoms in the primitive cell, 14.44 Å³ per atom, 5.13 g/cm³", "Neighbours: Pb1 has 8 O at 2.54 to 2.98 Å [2 more O at 3.21 Å]. Pb2 has 8 O at 2.47 to 2.88 Å. V1 and V2 have 6 O (1 at 1.61 and 5 at 1.94 to 2.22 Å) [VO₆ octahedron, uneven bonds, angles 70 to 108°]. Se1, Se2 and Se3 have 3 O at 1.66 to 1.76 Å [SeO₃ trigonal pyramid]. O1 has 1 Se at 1.66 Å and 1 V at 2.11 Å (Se–O–V 163°). O2 and O4 have 1 V at 1.61 Å. O3, O5, O6 and O8 have 1 Se at 1.72 to 1.75 Å, 1 V at 1.97 to 2.04 Å (Se–O–V 115 to 121°) and 1 Pb at 2.54 to 2.80 Å. O7 has 1 Se at 1.76 Å, 1 V at 1.94 Å (Se–O–V 135°) and 1 Pb at 2.88 Å. O9 has 1 Se at 1.70 Å, 1 V at 2.22 Å and 1 Pb at 2.47 Å. O10 has 1 Se at 1.76 Å, 1 V at 2.09 Å (Se–O–V 101°) and 2 Pb at 2.58 and 2.98 Å. The shortest Pb–V distance is 3.46 Å.", "Formation energy: −1.402 eV per atom, from fcc Pb (space group Fm-3m), bcc V (space group Im-3m), trigonal Se (space group P3_121) and O₂ molecules.", "Magnetism: antiferromagnetic, with no net moment. Spins are opposed in all of the V2–V2 pairs at 5.23 Å and in half of the V1–V2 pairs at 5.28 Å. The moments within atomic spheres, whose radii are about 0.4 of each atom's shortest bond and so grow with it, are V1 ±0.63, V2 ±0.63, O2 ±0.07, O4 ±0.07 μB. A doubled cell would be over our limit of 160 atoms, so spins that are one cell apart were parallel in every start.", "This is the lowest state found from 47 collinear starts. On the structure relaxed from parallel spins, rougher runs with fewer k-points give the states these energies in meV per V, by the share of pairs that are opposed: this order (all of V2–V2 at 5.23 Å, half of V1–V2 at 5.28 Å and all of V2–V2 at 5.29 Å), −3.5; all of V2–V2 at 5.23 Å, half of V1–V2 at 5.28 Å and none of V2–V2 at 5.29 Å, −3.3; none of V2–V2 at 5.23 Å, all of V1–V2 at 5.28 Å and all of V2–V2 at 5.29 Å, −3.1; parallel, 0. With the full k-points, and relaxed only where that promised a gain, this state lies 3.5 meV per V below parallel spins. Relaxing this order promised next to no gain, so its structure is the one to which the parallel start relaxed. The list leaves out further states, from −2.9 up.", "Band gap (PBEsol): 1.02 eV, direct, at Γ. The valence bands are as high at the zone-boundary point k = (0, 0.5, 0.5), to within 0.01 eV. Spin–orbit coupling, which is left out, may narrow or close this gap. In our tests on 186 insulators with lead, pooled over methods from PBE and r²SCAN to hybrids and G₀W₀, it took 0.3 eV off the gap in the median, and up to 1.4. Here k is in the reciprocal axes of the conventional cell."]}, "run_times": {"this_calculation": ["The learned potential PET-OMat, first guess at the structure, which DFT may not use (112 atoms): 21 s on 4 vCPUs (AMD EPYC).", "PBEsol single point, 53 runs (112 atoms): from 18 s (8 k-points, light settings) to 6.5 min (24 k-points, spin-polarised) on 16 vCPUs, summing to 1.8 h.", "PBEsol relaxation (112 atoms, 18 k-points, spin-polarised, 9 steps): 9.6 min on 16 vCPUs (Intel Xeon).", "PBEsol single point with band energies, 2 runs (112 atoms, 24 k-points, spin-polarised): 9.8 min (bands at 30 k-points) and 13 min (bands at 39 k-points) on 16 vCPUs (Intel Xeon).", "Together these used 37 vCPU-hours."]}}